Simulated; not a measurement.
{"material": "amorphous SiO₂/largely crystalline HfO₂ with an oxide layer of 75% Gd and 25% V", "family": "dipole layers between amorphous silica and largely crystalline hafnia", "design": {"dopant": "V", "codopant": "Gd", "share": 75}, "added_cations_1e14_per_cm2": {"Gd": 5.44, "V": 1.81}, "method": "Learned potentials made this structure. NEP89 quenched the two films, and PET-MAD relaxed them, and then, with every mass set to 25 u, melted the middle of the stack at 5000 K, held it at 3200 K for 4.5 ps, cooled it to 1400 K in 9 ps and then to 100 K, and relaxed it. r²SCAN in VASP at 420 eV (PAW, Γ point, dipole correction) then relaxed it for up to 12 steps, towards 0.12 eV/Å. Atoms tagged 0 stayed where the potentials put them, and those tagged 2 moved as one body. A threshold shift is the vacuum step of a blank, which is the same stack with a layer of HfO₂, less this stack's. The learned potential is poor for open 4f shells, so it melted Y in place of Gd, and only the DFT relaxation tells the two apart. There Gd is trivalent, with its 4f electrons held in the core, so their levels are left out of the gap. Our DFT code has no PAW file of Eu, Gd or Yb with 4f in the core, so VASP calculated these cells. The undoped ones are our DFT code's.", "check_against_measurements": "This method missed its check: for six elements, differences between mean shifts were 0.32 V off, where 0.25 was allowed and predicting no change gives 0.44. That supports a large change's direction, and not its size. The other quantities are unchecked. Measured with Gd alone, in other stacks: about −0.35 V from a cap of unknown dose, though +0.11 V without the gate's silicon overlayer (Caraveo-Frescas et al., Applied Physics Letters, 2012). No measured shift was compared for V.", "limits": "There is no silicon channel, gate metal or fixed charge, and the layer was put at the interface by hand. The potentials have no explicit long-range electrostatics. PET-MAD's energies favour large dipoles more than r²SCAN's do, so it probably exaggerates differences between layers. The slab's free faces can set its gap. The melt's height is fixed by an assumed volume for each oxide, which the added thickness mostly repeats.", "note": "This is one small glass. Its step scatters from glass to glass by 0.6 to 1.2 V, depending on the layer, so only the mean of many is a prediction. A state's shares are of its weight inside VASP's PAW spheres, and another division would give other shares.", "zero_of_the_shifts": "The blank only adds HfO₂ to HfO₂, which should shift nothing, yet its vacuum step lies 0.26 ± 0.05 V from that of the stack with no layer, for an unknown cause. So the zero of these shifts is unsure by about that much, and those from the blank were mostly more negative than the measured ones.", "threshold_shift_of_all_cells_V": {"mean": -0.349, "standard_error": 0.066, "cells": 128, "mean_from_the_stack_with_no_layer": -0.084}, "r2SCAN": {"vacuum_step_hafnia_less_silica_eV": -1.451, "slab_gap_eV": 2.717, "highest_filled_state_shares": {"O": 0.93, "Si": 0.0, "Hf": 0.03, "Gd": 0.03, "V": 0.01}, "lowest_empty_state_shares": {"O": 0.16, "Si": 0.0, "Hf": 0.05, "Gd": 0.02, "V": 0.77}, "threshold_shift_V": -0.472, "largest_force_left_eV_per_angstrom": 0.117, "dopants": {"Gd": {"effective_coordination_number": 5.65, "oxygen_bond_angstrom": 2.331, "share_of_its_oxygens_on_Si": 0.3, "share_of_its_oxygens_on_Hf": 0.7}, "V": {"effective_coordination_number": 4.15, "oxygen_bond_angstrom": 1.774, "share_of_its_oxygens_on_Si": 0.1, "share_of_its_oxygens_on_Hf": 0.7}}, "Si_O_Si_bridges": 43, "oxygens_on_one_Si": 10, "O_O_bonds": 0}, "structure_from_the_learned_potentials": {"cell_angstrom": [10.5, 10.5, 29.0], "elements": "O O O O O Si O Si O O O O Si O Si O Si O Si O O O O Si O Si Si Si O Si O O O Si O Si Si O Si Si O O Si O O Si O Si O O O O O O O Si Si O O O O Si O O O O O O Si O O Si O O O O Hf O Hf Hf Hf Hf O O O O O O O Hf O O O O O O Hf O Hf Hf O O O O O O Hf O O O O Hf O Hf O O O Hf O Hf O O O O Hf O O O O O Hf Hf Hf O O Hf Hf O O Hf O Hf Hf Hf O Gd O O O O Gd O V O O Gd Gd Gd O O Gd O V O O O", "tags": "1110100010101001100111111110100100011111110100100011001110100000010000101121112222212122212111212212111121221121212122222211221222121111121121121111111111111111111111", "positions_angstrom": [[4.241, 1.841, 10.024], [2.289, 7.871, 9.776], [4.842, 3.461, 11.986], [7.817, 4.798, 7.804], [9.634, 5.145, 9.779], [1.522, 1.25, 6.053], [5.402, 3.393, 7.547], [4.64, 0.647, 6.184], [7.358, 0.091, 14.458], [2.52, 8.545, 5.233], [3.993, 4.389, 9.639], [1.077, 5.396, 6.534], [4.532, 0.46, 9.284], [9.558, 6.74, 7.765], [8.636, 4.002, 6.648], [9.468, 0.909, 8.98], [1.165, 8.23, 10.892], [3.071, 0.876, 5.939], [10.462, 2.067, 8.406], [1.738, 8.936, 12.221], [0.594, 6.79, 11.281], [7.491, 6.556, 9.637], [0.885, 10.298, 14.443], [10.031, 5.598, 11.287], [8.301, 10.468, 11.329], [9.328, 6.914, 19.095], [1.461, 8.891, 13.824], [1.106, 8.886, 5.95], [5.676, 10.166, 10.117], [4.436, 5.568, 5.552], [0.708, 10.421, 5.49], [0.535, 2.801, 9.716], [4.964, 9.688, 5.55], [10.241, 6.297, 6.346], [1.336, 2.779, 5.447], [7.044, 9.526, 10.632], [5.53, 4.681, 12.841], [8.024, 9.242, 9.331], [3.817, 3.195, 10.765], [9.248, 10.144, 9.934], [6.205, 5.69, 11.812], [8.698, 6.225, 11.981], [2.011, 4.146, 6.08], [0.056, 9.274, 10.284], [1.316, 8.785, 7.577], [4.153, 4.334, 8.031], [0.054, 1.696, 12.14], [5.995, 3.208, 6.022], [0.04, 7.7, 5.568], [4.352, 5.691, 7.172], [6.695, 7.863, 17.374], [7.102, 0.031, 17.878], [7.597, 3.036, 5.917], [9.241, 5.176, 5.678], [3.13, 10.16, 9.186], [0.746, 2.884, 11.335], [7.323, 6.678, 11.249], [9.753, 3.099, 7.388], [6.854, 8.203, 11.539], [5.626, 4.54, 5.158], [3.855, 8.33, 7.472], [4.02, 8.399, 5.842], [4.667, 7.1, 5.106], [5.421, 1.825, 5.418], [1.115, 1.322, 7.598], [2.804, 8.63, 14.665], [2.792, 3.655, 7.433], [5.012, 0.698, 7.768], [2.661, 8.774, 8.494], [3.067, 4.83, 5.038], [2.373, 3.055, 11.47], [8.626, 5.834, 8.733], [0.273, 7.812, 14.152], [4.116, 0.242, 17.961], [2.234, 2.029, 23.961], [3.888, 7.577, 17.521], [3.993, 9.86, 19.781], [5.522, 8.452, 19.75], [7.484, 8.426, 23.534], [2.232, 5.84, 22.439], [0.483, 8.427, 23.537], [0.484, 3.176, 23.536], [7.484, 6.953, 22.146], [8.183, 7.87, 19.651], [0.483, 9.678, 21.952], [9.211, 2.003, 15.266], [0.484, 1.705, 22.146], [5.734, 7.281, 23.96], [0.484, 4.428, 21.954], [7.607, 3.05, 15.492], [9.231, 9.72, 23.907], [0.978, 5.051, 18.122], [9.692, 2.912, 19.228], [8.272, 4.916, 15.748], [9.232, 2.029, 23.96], [1.262, 2.067, 16.653], [3.984, 8.426, 23.537], [7.482, 1.703, 22.146], [7.276, 9.337, 16.131], [5.732, 5.84, 22.438], [7.541, 2.706, 17.51], [2.256, 0.384, 20.373], [5.578, 5.589, 20.303], [4.362, 5.336, 13.721], [2.233, 7.279, 23.962], [9.349, 5.559, 20.072], [5.732, 0.59, 22.436], [9.233, 7.279, 23.962], [5.764, 0.437, 20.296], [2.209, 5.616, 20.372], [3.981, 4.426, 21.955], [5.612, 1.665, 17.795], [7.483, 9.677, 21.95], [2.183, 6.826, 18.507], [3.981, 9.676, 21.953], [9.308, 9.672, 16.363], [2.231, 9.721, 23.91], [2.232, 0.591, 22.437], [0.483, 6.954, 22.147], [9.233, 0.591, 22.435], [5.733, 2.03, 23.961], [5.732, 4.472, 23.912], [3.774, 5.316, 18.335], [9.258, 0.016, 20.055], [7.483, 3.175, 23.537], [3.983, 1.704, 22.147], [5.57, 2.961, 19.384], [3.983, 6.952, 22.15], [7.481, 4.427, 21.953], [2.23, 4.471, 23.913], [2.24, 3.647, 17.275], [9.233, 5.84, 22.437], [5.452, 6.815, 18.586], [0.258, 7.665, 19.291], [5.299, 10.464, 12.803], [10.105, 7.864, 16.029], [4.04, 4.161, 19.925], [9.232, 4.469, 23.91], [9.216, 6.69, 17.492], [7.345, 9.654, 19.773], [5.734, 9.721, 23.909], [0.612, 4.142, 19.871], [0.727, 9.644, 19.788], [3.983, 3.175, 23.538], [2.319, 3.128, 19.405], [9.485, 0.594, 13.61], [2.715, 4.689, 15.675], [8.085, 7.559, 15.344], [5.774, 5.96, 15.885], [2.536, 8.459, 19.66], [9.779, 1.326, 17.485], [0.13, 4.277, 11.956], [7.345, 6.214, 16.398], [3.779, 1.084, 14.7], [6.411, 3.789, 13.913], [4.229, 3.239, 14.873], [2.467, 0.106, 16.229], [3.618, 6.746, 15.417], [5.951, 1.842, 15.693], [1.411, 7.436, 16.738], [7.617, 3.946, 19.485], [7.011, 5.488, 18.088], [5.425, 0.243, 14.359], [4.077, 2.827, 17.081], [0.854, 10.328, 17.963], [5.318, 9.341, 15.366]]}, "structure_after_r2SCAN": {"cell_angstrom": [10.5, 10.5, 29.0], "elements": "O O O O O Si O Si O O O O Si O Si O Si O Si O O O O Si O Si Si Si O Si O O O Si O Si Si O Si Si O O Si O O Si O Si O O O O O O O Si Si O O O O Si O O O O O O Si O O Si O O O O Hf O Hf Hf Hf Hf O O O O O O O Hf O O O O O O Hf O Hf Hf O O O O O O Hf O O O O Hf O Hf O O O Hf O Hf O O O O Hf O O O O O Hf Hf Hf O O Hf Hf O O Hf O Hf Hf Hf O Gd O O O O Gd O V O O Gd Gd Gd O O Gd O V O O O", "tags": "1110100010101001100111111110100100011111110100100011001110100000010000101121112222212122212111212212111121221121212122222211221222121111121121121111111111111111111111", "positions_angstrom": [[4.224, 1.84, 10.029], [2.285, 7.849, 9.756], [4.807, 3.464, 11.992], [7.817, 4.798, 7.804], [9.631, 5.158, 9.788], [1.522, 1.25, 6.053], [5.402, 3.393, 7.547], [4.64, 0.647, 6.184], [7.356, 0.064, 14.402], [2.52, 8.545, 5.233], [3.987, 4.388, 9.638], [1.077, 5.396, 6.534], [4.514, 0.463, 9.278], [9.558, 6.74, 7.765], [8.636, 4.002, 6.648], [9.482, 0.908, 8.992], [1.17, 8.218, 10.878], [3.071, 0.876, 5.939], [10.462, 2.067, 8.406], [1.797, 8.977, 12.153], [0.616, 6.782, 11.315], [7.51, 6.604, 9.605], [0.948, 10.422, 14.342], [10.032, 5.606, 11.296], [8.286, 10.472, 11.319], [9.315, 6.89, 18.982], [1.482, 8.995, 13.748], [1.106, 8.886, 5.95], [5.657, 10.156, 10.081], [4.436, 5.568, 5.552], [0.708, 10.421, 5.49], [0.544, 2.845, 9.684], [4.964, 9.688, 5.55], [10.241, 6.297, 6.346], [1.336, 2.779, 5.447], [7.017, 9.541, 10.637], [5.535, 4.727, 12.766], [7.996, 9.262, 9.323], [3.795, 3.197, 10.757], [9.237, 10.135, 9.926], [6.22, 5.65, 11.674], [8.694, 6.247, 11.968], [2.011, 4.146, 6.08], [0.022, 9.232, 10.285], [1.316, 8.785, 7.577], [4.153, 4.334, 8.031], [0.044, 1.658, 12.031], [5.995, 3.208, 6.022], [0.04, 7.7, 5.568], [4.352, 5.691, 7.172], [6.71, 7.854, 17.287], [7.103, 0.025, 17.742], [7.597, 3.036, 5.917], [9.241, 5.176, 5.678], [3.111, 10.165, 9.182], [0.728, 2.894, 11.305], [7.33, 6.696, 11.212], [9.753, 3.099, 7.388], [6.847, 8.206, 11.533], [5.626, 4.54, 5.158], [3.855, 8.33, 7.472], [4.02, 8.399, 5.842], [4.667, 7.1, 5.106], [5.421, 1.825, 5.418], [1.115, 1.322, 7.598], [2.781, 8.691, 14.634], [2.792, 3.655, 7.433], [5.012, 0.698, 7.768], [2.661, 8.774, 8.494], [3.067, 4.83, 5.038], [2.352, 3.075, 11.467], [8.626, 5.834, 8.733], [0.23, 7.973, 14.029], [4.154, 0.184, 17.855], [2.226, 1.978, 23.807], [3.864, 7.562, 17.452], [3.994, 9.791, 19.654], [5.526, 8.412, 19.614], [7.476, 8.376, 23.38], [2.225, 5.79, 22.284], [0.476, 8.377, 23.382], [0.476, 3.126, 23.382], [7.476, 6.903, 21.992], [8.187, 7.856, 19.548], [0.475, 9.628, 21.798], [9.152, 2.01, 15.169], [0.477, 1.654, 21.992], [5.727, 7.231, 23.806], [0.476, 4.378, 21.799], [7.571, 3.066, 15.403], [9.224, 9.67, 23.753], [0.947, 5.022, 17.996], [9.66, 2.886, 19.125], [8.302, 4.905, 15.66], [9.225, 1.978, 23.806], [1.197, 2.081, 16.566], [3.977, 8.376, 23.383], [7.475, 1.653, 21.992], [7.272, 9.302, 16.03], [5.725, 5.79, 22.284], [7.461, 2.704, 17.386], [2.258, 0.336, 20.229], [5.536, 5.544, 20.152], [4.375, 5.434, 13.603], [2.226, 7.229, 23.808], [9.354, 5.54, 19.957], [5.725, 0.54, 22.281], [9.226, 7.229, 23.807], [5.756, 0.384, 20.169], [2.211, 5.577, 20.223], [3.974, 4.376, 21.801], [5.573, 1.645, 17.636], [7.475, 9.627, 21.796], [2.154, 6.795, 18.382], [3.974, 9.626, 21.799], [9.311, 9.636, 16.238], [2.223, 9.671, 23.756], [2.225, 0.541, 22.282], [0.476, 6.904, 21.993], [9.226, 0.541, 22.281], [5.726, 1.98, 23.807], [5.725, 4.422, 23.758], [3.725, 5.252, 18.149], [9.249, -0.018, 19.906], [7.476, 3.125, 23.382], [3.976, 1.654, 21.993], [5.47, 2.919, 19.216], [3.975, 6.902, 21.996], [7.474, 4.377, 21.799], [2.223, 4.42, 23.759], [2.215, 3.648, 17.125], [9.226, 5.79, 22.283], [5.446, 6.782, 18.447], [0.254, 7.635, 19.144], [5.415, 10.406, 12.661], [10.092, 7.84, 15.907], [3.982, 4.145, 19.775], [9.225, 4.419, 23.755], [9.189, 6.686, 17.377], [7.332, 9.624, 19.635], [5.726, 9.671, 23.755], [0.582, 4.102, 19.727], [0.731, 9.601, 19.66], [3.976, 3.125, 23.383], [2.285, 3.108, 19.264], [9.474, 0.559, 13.549], [2.676, 4.644, 15.507], [8.088, 7.541, 15.226], [5.757, 5.931, 15.859], [2.508, 8.423, 19.543], [9.728, 1.282, 17.392], [0.091, 4.263, 11.966], [7.369, 6.203, 16.317], [3.798, 1.022, 14.5], [6.422, 3.854, 13.837], [4.176, 3.204, 14.663], [2.485, 0.158, 16.172], [3.582, 6.747, 15.315], [5.928, 1.829, 15.527], [1.39, 7.33, 16.586], [7.56, 3.902, 19.4], [7.026, 5.48, 18.014], [5.439, 0.201, 14.247], [3.985, 2.701, 16.887], [0.854, 10.28, 17.843], [5.329, 9.286, 15.262]]}, "run_times": ["melt and quench of 2 cells with the learned potential PET-MAD, 64 runs (166 atoms): 2,123 to 7,068 s each on 4 vCPUs (AMD EPYC, Intel Xeon).", "r²SCAN relaxation in VASP, 128 runs (166 atoms): 1,186 to 7,533 s each on 16 vCPUs (AMD EPYC, Intel Xeon).", "HSE06 single point in VASP, 4 runs (166 atoms): 1,596 to 2,105 s each on 16 vCPUs (AMD EPYC)."]}